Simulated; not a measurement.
{"formula": "HgZnSeS", "space_group": "R3m", "property": "effective masses", "method": {"name": "r²SCAN+rVV10 without spin–orbit coupling or phonons, as the bare bands' conductivity masses, averaged over each edge's carriers at 300 K", "program": "The DFT code and BoltzTraP2 26.3.1"}, "notes": ["A carrier's mass is the harmonic mean over directions.", "The distance to the next band is the least at one k-point, among the states within 0.1 eV of the edge.", "Spin–orbit coupling on its heavy atoms can change the masses markedly.", "Spin–orbit coupling splits a degenerate valence top, and can make the holes' density-of-states mass lighter.", "The remaining notes are on the crystal's structure and ground state.", "Without spin–orbit coupling, a narrow gap in r²SCAN+rVV10 of a compound of Sb, Te, Hg or Tl can be too wide as well as too narrow."], "caution": "Some of these results are doubtful; see the notes after them.", "structure": {"cell": {"a": 4.069, "c": 20.016}, "sites": [["Hg", "3a", 0, 0, 0], ["Zn", "3a", 0, 0, 0.4971], ["Se", "3a", 0, 0, 0.8687], ["S", "3a", 0, 0, 0.3819]], "relaxed_in": "r²SCAN+rVV10", "starting_structure": "a calculated one from the Alexandria database"}, "values": {"electron_mass_mₑ": 0.082, "electron_masses_by_direction_mₑ": {"in the ab plane": 0.081, "along c": 0.082}, "electron_density_of_states_mass_mₑ": 0.075, "effective_density_of_conduction_states_at_300_K_per_cm3": 5.1e+17, "conduction_bottom_at": "Γ", "distance_to_the_next_conduction_band_eV": 1.97, "hole_mass_mₑ": 0.61, "hole_masses_by_direction_mₑ": {"in the ab plane": 0.48, "along c": 1.3}, "hole_density_of_states_mass_mₑ": 1.4, "effective_density_of_valence_states_at_300_K_per_cm3": 4.1e+19, "valence_top_at": "Γ", "distance_to_the_next_valence_band_eV": 0.0}, "ground_state": {"method": "r²SCAN+rVV10", "program": "dft", "energy_above_hull_meV_per_atom": 84, "magnetic_order": "none"}, "notes_on_the_results": {"notes": ["Two bands meet at the valence top.", "The gap of these bands, 0.61 eV, is well under HSE06's with spin–orbit coupling, 1.18, so a light band's mass is probably too light."], "on_the_method": {"known_error": "These bands' gap is far from HSE06's, which our tests don't cover, and a light band's mass can then be off by a factor of two or more."}}, "run_times": {"this_property": ["r²SCAN+rVV10 single point with band energies, 6 runs (4 atoms, 256 k-points): from 9 s (bands at 58 k-points) to 14 s (bands at 320 k-points) on 4 vCPUs (AMD EPYC), summing to 69 s.", "BoltzTraP2, band interpolation and Boltzmann transport (4 atoms, 4 bands, 673 irreducible k-points): 26 s on 4 vCPUs (Intel Xeon).", "Together these used 6.3 vCPU-minutes."]}}